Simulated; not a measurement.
{"formula": "CsSm(CO3)2", "space_group": "C2/c", "property": "point defect", "of": {"defect": "Hf on Sm's site"}, "method": {"name": "HSE06 supercell at one k-point, with the atoms held where r²SCAN left them after a search in PBEsol, and corrected for its size", "program": "VASP 6.6.1, with our DFT code for the band gap and the permittivities, and pydefect 0.10.1 for the correction"}, "notes": ["Charges from +1 to −1 were calculated, in a supercell of 80 atoms whose images lie 9.5 Å apart. There, at one mean-value k-point, away from Γ, VASP relaxed eleven defect structures with PBEsol, and then, with r²SCAN, the best at each charge that the defect held. A relaxation stops, often at its first step in the second functional, once it is predicted to gain under 4 meV more in the first or 8 meV in the second, and that gain is counted. One that runs out of steps may have up to 50 meV left. The size correction (after Kumagai and Oba) uses a static permittivity of 7.7 to 8.0 by axis.", "Only the nearest neighbours are listed, so longer bonds may be left out.", "Spin–orbit coupling is left out, though it is strong in the 5d shell of Hf, so any level or spin that involves that shell is less sure.", "The remaining notes are on the crystal's structure and ground state.", "Sm is calculated as trivalent, with its 4f electrons held in the core, so their moment and levels are left out. Its PAW file is pslibrary's, regenerated with an added f projector that was set by agreement with VASP.", "Sm's empty 4f level may really lie below the conduction band, and narrow the gap.", "The gap in r²SCAN is usually too narrow, unless a real 4f level lies inside it."], "caution": "Some of these results are doubtful; see the notes after them.", "structure": {"cell": {"a": 9.132, "b": 9.396, "c": 7.411, "beta": 111.13}, "sites": [["Cs", "4e", 0, 0.1, 0.25], ["Sm", "4e", 0, 0.5951, 0.25], ["C", "8f", 0.2207, 0.3739, 0.2401], ["O", "8f", 0.0855, 0.3811, 0.0971], ["O", "8f", 0.1779, 0.2202, 0.753], ["O", "8f", 0.2438, 0.4671, 0.3742]], "relaxed_in": "r²SCAN", "starting_structure": "a calculated one from the Alexandria database"}, "values": {"host_band_gap_eV": 6.05, "stable_charges": [1, 0], "further_charges_may_be_stable": true, "transition_levels": [{"charges": "+1/0", "above_valence_band_eV": 5.0, "below_conduction_band_eV": 1.04}]}, "ground_state": {"method": "r²SCAN", "program": "our DFT code", "energy_above_hull_meV_per_atom": 13, "magnetic_order_without_4f_moments": "none"}, "notes_on_the_results": {"notes": ["VASP then ran HSE06 on two of the defect's structures and on the perfect cell, with the atoms held. Those are the states that were stable in r²SCAN or might become so, with any other spin that lay lowest in PBEsol but that neither of the two could hold, and the hybrid hasn't tested any other charge. The valence-band top is the perfect cell's highest level, moved by r²SCAN's step from its k-point to the true top, and the gap of 6.0 eV is HSE06's by our DFT code. The 4f electrons of Sm are held in the core, so any band edge, level or trapping that they would bring is left out.", "As the Fermi level rises through the gap, the defect's charge goes from +1 to 0. (+1/0) lies 5.00 eV above the valence-band top and 1.04 eV below the conduction-band bottom. No negative state was found to be stable in the gap.", "Counting from the valence-band top, the study from r²SCAN's energies, in the same gap, has (+1/0) at 4.94 eV.", "At a charge of +1, it has 8 O at 2.15 to 2.35 Å, where Sm had 8 O at 2.37 to 2.56 Å. At a charge of 0, with one unpaired electron and 66% of the atoms' spin on one Hf, it has 7 O at 2.11 to 2.51 Å, where Sm had 8 O at 2.37 to 2.56 Å (of which 1 O is now 3.44 Å away).", "Where Hf has a partly filled d or f shell, its levels are less sure, since its structures and spins come from semilocal functionals, and a hybrid too can misplace such a shell. At a charge of −1 the extra electrons spread widely from each of the search's usual starting structures that settled in PBEsol, whose conduction band lies too low. So four distorted starting structures were relaxed again at a k-point where that band lies 0.32 eV higher. None gave a settled structure with those electrons localised in the gap. A DX centre isn't ruled out.", "HSE06 often makes so wide a gap too narrow, by a few tenths of an eV or, in the widest, by over 2 eV, so levels may lie further from one edge or both than is given, and one just inside the true gap may be missed.", "The remaining notes are on the crystal's structure and ground state.", "The crystal lies 13 meV per atom above another structure of this formula, one built by analogy with a form of CsPrC₂O₆, in space group P-1."], "on_the_method": {"known_error": "Twenty donors' levels were 0.13 eV from measured ones on average, but the eight deeper than 0.1 eV were 0.3 off and the worst 1.2."}}, "run_times": {"this_property": ["Our DFT code, r²SCAN single point (20 atoms, 36 k-points): 16 s on 4 vCPUs (Intel Xeon).", "Our DFT code, HSE06 single point with band energies (20 atoms, 18 k-points, bands at 1 k-point): 37 s on 16 vCPUs (AMD EPYC).", "Our DFT code, r²SCAN single point with band energies (20 atoms, 63 k-points, bands at 4 k-points): 33 s on 4 vCPUs (Intel Xeon).", "Our DFT code, r²SCAN DFPT Γ-point phonons, permittivity and Born charges with their ground state (20 atoms, 36 k-points): 3.6 min on 16 vCPUs (AMD EPYC).", "pydefect, finite-size charge corrections, 11 runs: 2 to 3 s each on 4 vCPUs, summing to 26 s.", "Its runs, timed or not, include those on the perfect crystal, and the semilocal search for the defect's structures."]}}